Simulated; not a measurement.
{"formula": "Ni3Cu", "space_group": "Pmmn", "property": "magnetocrystalline anisotropy and orbital moments", "method": {"name": "r²SCAN with spin–orbit coupling, in the projected form, by second variation, summed by tetrahedra, without the spins' canting", "program": "dft", "known_error": "On 20 ferromagnetic metals in our tests, given their measured structures and orders, it had the measured easy direction for 16 and the anisotropy constant within a factor of two for 10, but another order can reverse its sign. r²SCAN has no unique form for spins that can tilt. On 60 random magnets with small cells, in the DFT code but with smearing, older PAW data and coarser k-meshes, the spin–orbit part in its multicollinear form, which we trust less, differed from the projected form's by a median of 21%, and had the other sign for 6."}, "notes": ["The anisotropy is for 0 K, and includes the dipolar energy. We haven't tested the orbital moments against measurements.", "An element's sites are numbered as they come in the structure.", "The remaining notes are on the crystal's structure and ground state.", "r²SCAN can give a metal moments that are too large, or that the real one lacks, and can choose the wrong order."], "caution": "Some of these results are doubtful; see the notes after them.", "values": {"anisotropy_constant_MJ_per_m3": 0.025, "anisotropy_energy_meV_per_magnetic_atom": 0.0023, "easy_axis": "b", "hard_axis": "a", "direction_is_clear_of_the_k_point_error": false, "spin_magnetisation_T": 0.51, "orbital_moments_μB": {"spins along b": {"Ni1": 0.055, "Ni2": 0.049}, "spins along c": {"Ni1": 0.055, "Ni2": 0.047}}}, "structure": {"origin_choice": 2, "cell": {"a": 4.079, "b": 4.94, "c": 4.262}, "sites": [["Ni", "2a", 0.25, 0.25, 0.1682], ["Ni", "4e", 0.25, 0.0006, 0.6669], ["Cu", "2b", 0.25, 0.75, 0.1679]], "relaxed_in": "r²SCAN", "starting_structure": "a calculated one from the Alexandria database"}, "ground_state": {"method": "r²SCAN", "program": "dft", "energy_above_hull_meV_per_atom": 67, "magnetic_order": "ferromagnetic"}, "notes_on_the_results": {"notes": ["Spin–orbit coupling is added to the collinear state by second variation. In r²SCAN the spin moments within atomic spheres are Ni1 0.74, Ni2 0.67 μB.", "The easiest direction comes out as b. Spins along c cost 0.0023 meV per magnetic atom more, and along a, the hardest, 0.0293. The barrier between the first two is K = 0.025 MJ/m³, to within about 0.043 from the k-points and how they are summed. K is too near its error, so which direction is easier isn't settled.", "In meV per magnetic atom, the energy along c less that along b is made of +0.0086 from spin–orbit coupling in second variation with smearing, −0.0064 from removing the smearing and +0.0000 from the dipolar fields between the atoms (without a sample's shape). Half the change in each element's spin–orbit energy is Ni +0.0067, Cu +0.0012. That splits what two elements cause together equally between them, and would add up to the first part if second order were exact. The shares leave out what removing the smearing adds, so they are at best a rough guide to which element causes the anisotropy.", "Orbital moments are means over a site's atoms, projected on orthogonalised (Löwdin) atomic orbitals, in second variation, and positive where parallel to the atom's spin.", "The anisotropy field 2|K|/M would be 0.124 T and the hardness 0.35, but no field, magnetic hardness or energy product is given as a value, since K's sign isn't settled.", "The dipolar part is summed over the spin density of the run without spin–orbit coupling. It leaves out each atom's field on itself, taking an atom to be all the points that lie nearest to it.", "In its projected form, r²SCAN sees the spin density only along the direction that is being tested, so a tilt of the spins away from that direction has no exchange field. Symmetry lets the spins cant when they lie along some of these directions. The projected form leaves out the energy of that canting, which can exceed the whole anisotropy, and reverse its sign.", "The finest k-mesh has 4,000 points. The directions' energies are summed on it by tetrahedra, which have no smearing but converge more slowly with the k-mesh. The density, the spin and orbital moments and the elements' shares have a Gaussian smearing of 0.1 eV. The PAW data and the cutoff, of 528 eV, are the defaults of the DFT code.", "The remaining notes are on the crystal's structure and ground state.", "Another structure of this formula, one from Alexandria in space group R-3m, lies 41 meV per atom below the crystal."]}, "run_times": {"this_property": ["r²SCAN single point (8 atoms, 500 k-points, spin-polarised): 23 s on 4 vCPUs (Intel Xeon).", "NumPy and SciPy, dipolar sum over the spin density: 2 s on 4 vCPUs (Intel Xeon).", "r²SCAN single point with force-theorem magnetic anisotropy, continued from the converged state (8 atoms, 500 k-points, 4,000-point k-mesh for the non-self-consistent bands, spin-polarised): 5.6 min on 4 vCPUs (Intel Xeon).", "Together these used 24 vCPU-minutes."]}}